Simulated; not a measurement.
{"formula": "Bi2SbSe3", "space_group": "P-3m1", "property": "Bader charges", "method": {"name": "r²SCAN+rVV10, with Bader's analysis of the density", "program": "our DFT code", "known_error": "In our tests on over 100 crystals, our DFT code's and VASP's mean charges of an element differed by 0.01 e in the median, and by about 0.3 e at most, in perchlorates, where our DFT code's match a calculation with all the electrons."}, "notes": ["Sites are numbered by element in the order of the structure's list, and are given only where an element's atoms differ by 0.05 e or more.", "A Bader charge is not an oxidation state: in a salt it's usually smaller, and in an alloy it also counts how the atoms share the space.", "Our own script averages the atoms' charges, and gives any maximum of the density on a bond between two like atoms of a non-metal or metalloid to those atoms.", "Electrons between the atoms, as in an electride, count as an atom's unless the density has a maximum there.", "The values leave out spin–orbit coupling."], "structure": {"cell": {"a": 4.172, "c": 23.536}, "sites": [["Bi", "2c", 0, 0, 0.1242], ["Bi", "2d", "1/3", "2/3", 0.2867], ["Sb", "2d", "1/3", "2/3", 0.5334], ["Se", "2c", 0, 0, 0.3527], ["Se", "2d", "1/3", "2/3", 0.059], ["Se", "2d", "1/3", "2/3", 0.794]], "relaxed_in": "r²SCAN+rVV10", "starting_structure": "a calculated one, made by putting other elements into a structure from the Materials Project or the Crystallography Open Database and relaxing it with the learned potential PET-OMat"}, "values": {"mean_charges_e": {"Bi": 1.09, "Sb": 0.07, "Se": -0.75}, "charges_of_unlike_sites_e": {"Se1": -0.69, "Se2": -0.66, "Se3": -0.89}, "mean_basin_volumes_Å3": {"Bi": 24.4, "Sb": 33.0, "Se": 31.8}}, "ground_state": {"method": "r²SCAN+rVV10", "program": "our DFT code", "energy_above_hull_meV_per_atom": 5, "magnetic_order": "none"}, "notes_on_the_results": {"notes": ["The remaining notes are on the crystal's structure and ground state.", "Spin–orbit coupling takes the ground state's density of states at the Fermi level from 0.04 to 0.10 per eV per atom."]}, "run_times": {"this_property": ["Our DFT code, r²SCAN+rVV10 single point with Bader charges (12 atoms, 288 k-points): 15 s on 16 vCPUs (AMD EPYC)."]}}